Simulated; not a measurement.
{"formula": "IrAsS4", "space_group": "C2/m", "property": "band gap under pressure", "method": {"name": "r²SCAN+rVV10, from cells of slightly less and more volume with the shape and atoms relaxed, at 0 K", "program": "dft", "known_error": "In our tests of r²SCAN on nine mostly stiff crystals without moments, the gap's dE/d ln V was on average 1.0 eV from the measured one and its dE/dP 7 meV per GPa, though a soft crystal's error per GPa can be many times that."}, "notes": ["Its molecules, chains or layers are only weakly bound to one another, so the modulus, and any slope per GPa, is rough.", "The slopes leave out spin–orbit coupling, which can change them."], "caution": "The crystal's structure or ground state is in some doubt; see the notes after the results.", "structure": {"cell": {"a": 12.405, "b": 3.495, "c": 5.981, "beta": 117.17}, "sites": [["Ir", "2a", 0, 0, 0], ["As", "2d", 0, 0.5, 0.5], ["S", "4i", 0.1213, 0, 0.7916], ["S", "4i", 0.3877, 0, 0.7281]], "relaxed_in": "r²SCAN+rVV10", "starting_structure": "a calculated one from the Alexandria database"}, "values": {"gap_slope_with_pressure_meV_per_GPa": -131, "gap_slope_with_log_volume_eV": 3.84, "least_direct_gap_slope_with_log_volume_eV": 4.05, "hydrostatic_bulk_modulus_GPa": 29.3}, "ground_state": {"method": "r²SCAN+rVV10", "program": "dft", "energy_above_hull_meV_per_atom": 9, "band_gap_eV": 0.35, "band_gap_with_spin_orbit_eV": 0.37, "magnetic_order": "none"}, "notes_on_the_results": {"notes": ["With 1% less and more volume (steps of 0.01 in ln V), and the shape and atoms relaxed, the pressure changes by +0.31 and −0.28 GPa, which is a bulk modulus of 29.3 GPa. Each 1% of volume changes a by 0.72%, b by 0.05% and c by 0.07%, and the angles too.", "The r²SCAN+rVV10 gap changes by −39 meV when squeezed and by +38 meV when stretched, so dE/d ln V is 3.84 eV and dE/dP is −131.0 meV per GPa.", "The least direct gap changes by −42 meV when squeezed and by +39 meV when stretched, so its dE/d ln V is 4.05 eV and its dE/dP is −137.9 meV per GPa.", "The remaining notes are on the crystal's structure and ground state.", "In r²SCAN+rVV10, a gap as narrow as this crystal's is often half the real one, or less."]}, "run_times": {"this_property": ["r²SCAN+rVV10 relaxation in a fixed cell, 9 runs (6 atoms, 384 k-points): from 5 s (1 step) to 13 s (3 steps) on 16 vCPUs (AMD EPYC), summing to 80 s.", "r²SCAN+rVV10 single point with band energies, 3 runs (6 atoms, 192 k-points, bands at 69 k-points): 10 s each on 4 vCPUs (AMD EPYC), summing to 30 s.", "Together these used 23 vCPU-minutes."]}}